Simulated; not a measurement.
{"formula": "Cs3MoF6", "space_group": "I4/mmm", "property": "band gap", "method": {"name": "HSE06, without phonons or spin–orbit coupling", "program": "dft", "known_error": "In our one test on a magnet of a 4d or 5d metal HSE06's gap was about 2 eV wider than the measured one, and in 44 magnetic insulators of 3d metals it missed by 0.7 eV on average."}, "notes": ["Excitations within a partly filled d shell can absorb light far below this gap.", "An atomic sphere holds only a third to three quarters of a 4d or 5d ion's spin.", "The remaining notes are on the crystal's structure and ground state.", "The gap in r²SCAN+U may be too narrow, but a U on Mo or W can also open a gap in a crystal that is really a metal.", "r²SCAN+U can choose the wrong magnetic order, or give one to a crystal that really has none."], "caution": "The crystal's structure or ground state is in some doubt; see the notes after the results.", "values": {"band_gap_eV": 3.01, "gap_type": "direct", "valence_top_at": "Γ", "conduction_bottom_at": "Γ", "least_direct_gap_eV": 3.01, "sizes_of_the_largest_moments_within_atomic_spheres_μB": {"Mo": 1.72}}, "structure": {"cell": {"a": 6.775, "c": 10.112}, "sites": [["Cs", "2a", 0, 0, 0], ["Cs", "4d", 0, 0.5, 0.25], ["Mo", "2b", 0, 0, 0.5], ["F", "4e", 0, 0, 0.2906], ["F", "8j", 0.1978, 0.5, 0]], "relaxed_in": "r²SCAN+U (U = 2.7 eV on Mo)", "starting_structure": "a calculated one from the Alexandria database"}, "ground_state": {"method": "r²SCAN+U", "program": "dft", "energy_above_hull_meV_per_atom": 50, "band_gap_eV": 3.11, "magnetic_order": "ferromagnetic", "kind_of_order_is_decided_in_this_method": false}, "notes_on_the_results": {"notes": ["Both edges belong to the majority spin.", "The remaining notes are on the crystal's structure and ground state.", "The crystal lies 50 meV per atom above another structure of this formula, one built by analogy with a form of Rb₃MoF₆, in space group Fm-3m.", "The magnetic order is undecided, since the lowest states are too close to rank with confidence.", "The gap depends on the order: in r²SCAN+U and on the same k-points, another state, with opposed spins and no net moment, has a gap that is 0.09 eV wider."]}, "run_times": {"this_property": ["HSE06 single point with band energies (10 atoms, 3×3×3 k-mesh, bands at 4 k-points, spin-polarised): 13 s on 16 vCPUs (Intel Xeon).", "PBEsol+U single point (10 atoms, 16 k-points, spin-polarised): 7 s on 4 vCPUs (Intel Xeon).", "HSE06 single point (10 atoms, 3×3×3 k-mesh, spin-polarised): 16 s on 16 vCPUs (Intel Xeon).", "Together these used 8.2 vCPU-minutes."]}}